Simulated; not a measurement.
{"formula": "UBr2Cl", "space_group": "Cmcm", "property": "Bader charges", "method": {"name": "r²SCAN+rVV10, with Bader's analysis of the density", "program": "our DFT code", "known_error": "In our tests on over 100 crystals, our DFT code's and VASP's mean charges of an element differed by 0.01 e in the median, and by about 0.3 e at most, in perchlorates, where our DFT code's match a calculation with all the electrons."}, "notes": ["A Bader charge is not an oxidation state: in a salt it's usually smaller, and in an alloy it also counts how the atoms share the space.", "Our own script averages the atoms' charges, and gives any maximum of the density on a bond between two like atoms of a non-metal or metalloid to those atoms.", "The values leave out spin–orbit coupling.", "The remaining notes are on the crystal's structure and ground state.", "A partly filled 5f shell has several states in r²SCAN, and a calculation can end in one that is up to 0.1 eV per atom above the lowest, with another gap and another ranking of the magnetic orders.", "The ground state's moments on uranium are the spins alone, without the orbital moments that spin–orbit coupling brings. The real moments on uranium, and their order, may be quite different, or they may vanish.", "r²SCAN puts the filled 5f levels of uranium too high and the empty ones too low, so the real gap may be much wider than r²SCAN's, as it was by 1.5 to 2 eV in our tests of three dioxides.", "With spin–orbit coupling a gap in r²SCAN+rVV10 is usually too narrow, so it needn't be nearer the real one than the gap without.", "r²SCAN+rVV10 can choose the wrong magnetic order, or give one to a crystal that really has none."], "caution": "The crystal's structure or ground state is in some doubt; see the notes after the results.", "values": {"mean_charges_e": {"U": 2.03, "Br": -0.66, "Cl": -0.7}, "mean_basin_volumes_Å3": {"U": 21.3, "Br": 32.3, "Cl": 29.5}}, "structure": {"cell": {"a": 4.071, "b": 12.448, "c": 9.111}, "sites": [["U", "4c", 0, 0.24, 0.25], ["Br", "8f", 0, 0.14, 0.5634], ["Cl", "4c", 0, 0.5892, 0.25]], "relaxed_in": "r²SCAN+rVV10", "starting_structure": "a calculated one from the Open Quantum Materials Database"}, "ground_state": {"method": "r²SCAN+rVV10", "program": "our DFT code", "energy_above_hull_meV_per_atom": 10, "magnetic_order": "ferromagnetic", "kind_of_order_is_decided_in_this_method": false}, "notes_on_the_results": {"notes": ["The remaining notes are on the crystal's structure and ground state.", "The magnetic order is undecided, since the lowest states are too close to rank with confidence.", "The gap depends on the order: in r²SCAN+rVV10 and on the same k-points, another state, with opposed spins and no net moment, has a gap that is 0.16 eV wider."]}, "run_times": {"this_property": ["Our DFT code, r²SCAN+rVV10 single point with Bader charges (8 atoms, 160 k-points, spin-polarised): 2.4 min on 4 vCPUs (Intel Xeon)."]}}